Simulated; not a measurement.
{"formula": "V4W4Mo3", "space_group": "I4/mmm", "property": "electric field gradients and quadrupole couplings", "method": {"name": "r²SCAN", "program": "dft", "known_error": "In our tests on 74 crystals, 83 quadrupole couplings of various elements lay typically 10% from the measured ones, and within 25% four times in five, though small ones can be far off."}, "notes": ["Spin–orbit coupling is left out, which can move the gradients at and beside W. In our tests it moved some heavy elements' by next to nothing, and Bi's in Bi₂Se₃ by over half."], "caution": "Some of these results are doubtful; see the notes after them.", "structure": {"cell": {"a": 3.097, "c": 33.974}, "sites": [["V", "4e", 0, 0, 0.092], ["V", "4e", 0, 0, 0.2717], ["W", "4e", 0, 0, 0.1834], ["W", "4e", 0, 0, 0.4531], ["Mo", "2a", 0, 0, 0], ["Mo", "4e", 0, 0, 0.3632]], "relaxed_in": "r²SCAN", "starting_structure": "a calculated one from the Alexandria database"}, "values": {"sites": null}, "ground_state": {"method": "r²SCAN", "program": "dft", "energy_above_hull_meV_per_atom": 23, "magnetic_order": "none"}, "notes_on_the_results": {"notes": ["The gradients are for atoms at rest. Vzz is the tensor's principal value of largest size, in 10²¹ V/m², and η its asymmetry. C_Q is the size of eQVzz/h, for ⁵¹V, which has spin 7/2 and Q = −52 mb (Stone, IAEA, INDC(NDS)-0833, 2021). A site's number counts its element's sites in the structure's order. None is given as a value, since a gradient at V didn't settle.", "The gradient at V1 didn't settle, since its Vzz of about +0.32 changes by 0.08 on a coarser mesh of k-points.", "At V2, Vzz = −0.30 along c and η = 0, so ⁵¹V has C_Q = 0.381 MHz and its highest NQR line at 0.082 MHz. A coarser mesh of k-points changes it by 8%.", "By Löwdin's projections, V2's d orbitals hold 3.97 electrons, and dxy + dx²−y² − (dxz + dyz)/2 − dz² is −0.02, with z along the axis of Vzz. These counts move charge from anions to cations, so they compare only between sites with like neighbours, and to about 0.03 electron. A positive imbalance makes Vzz more positive, but uneven p orbitals, which aren't counted, often outweigh it.", "Vzz at other sites: W1 −0.81, W2 +1.78, Mo1 +0.33, Mo2 −1.23. Vzz at W1 is unsure, since it changes much with the k-points.", "At another element's site that isn't called unsure, a coarser mesh of k-points may change the gradient by up to a quarter, or by 0.04 × 10²¹ V/m² where it is small.", "The remaining notes are on the crystal's structure and ground state.", "Another structure of this formula, one from Alexandria in space group C2/m, lies 11 meV per atom below the crystal."]}, "run_times": {"this_property": ["r²SCAN single point with electric field gradients (11 atoms, 1,323 k-points): 16 s on 16 vCPUs (AMD EPYC).", "r²SCAN single point with electric field gradients (11 atoms, 484 k-points): 54 s on 4 vCPUs (Intel Xeon).", "r²SCAN single point (11 atoms, 484 k-points): 62 s on 4 vCPUs (Intel Xeon).", "Together these used 12 vCPU-minutes."]}}